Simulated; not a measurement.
{"formula": "LaYNiPt", "space_group": "Amm2", "property": "electric field gradients and quadrupole couplings", "method": {"name": "r²SCAN", "program": "our DFT code", "known_error": "These runs use's own PAW data, which differ from the ground state's."}, "notes": ["The gradients are for atoms at rest. Vzz is the tensor's principal value of largest size. A coupling is the size of eQVzz/h, for the isotope's tabulated quadrupole moment Q (Stone, IAEA, INDC(NDS)-0833, 2021).", "Spin–orbit coupling is left out, which can move the gradients at and beside Pt. In our tests it moved some heavy elements' by next to nothing, and Bi's in Bi₂Se₃ by over half.", "We haven't compared a gradient at Pt with measurement, so the known error doesn't cover it."], "caution": "Some of these results are doubtful; see the notes after them.", "values": {"sites": {"La": {"Vzz_1e21_V_per_m2": 3.64, "asymmetry": 0.92, "isotope": "139La", "quadrupole_coupling_size_MHz": 18.1, "highest_NQR_line_MHz": 3.53}, "Y": {"Vzz_1e21_V_per_m2": 4.11, "asymmetry": 0.43}, "Ni": {"Vzz_1e21_V_per_m2": 3.79, "asymmetry": 0.66, "isotope": "61Ni", "quadrupole_coupling_size_MHz": 14.8, "highest_NQR_line_MHz": 7.95}, "Pt": {"Vzz_1e21_V_per_m2": -24.3, "asymmetry": 0.19, "Vzz_axis": "along a"}}}, "structure": {"cell": {"a": 4.358, "b": 3.836, "c": 10.812}, "sites": [["La", "2a", 0, 0, 0], ["Y", "2b", 0.5, 0, 0.2742], ["Ni", "2b", 0.5, 0, 0.5602], ["Pt", "2a", 0, 0, 0.7198]], "relaxed_in": "r²SCAN", "starting_structure": "a calculated one from the Alexandria database"}, "ground_state": {"method": "r²SCAN", "program": "our DFT code", "energy_above_hull_meV_per_atom": 26, "magnetic_order": "none"}, "notes_on_the_results": {"notes": ["By Löwdin's projections in our DFT code, Pt's d orbitals hold 9.04 electrons, and dxy + dx²−y² − (dxz + dyz)/2 − dz² is +0.01, with z along the axis of Vzz. These counts move charge from anions to cations, so they compare only between sites with like neighbours, and to about 0.03 electron. A positive imbalance makes Vzz more positive, but uneven p orbitals, which aren't counted, often outweigh it.", "The gradient at Pt is what is left of large parts that cancel.", "The gradient at Ni is less sure than the known error says. In our repeats of gradients over 0.3 × 10²¹ V/m² that passed our other checks, our DFT code's and VASP's sizes differed by over a quarter at 17 of 48 sites of Ni, against 4% of the sites of most other elements.", "At La, Y and Ni, a coarser mesh of k-points may change the gradient by up to a quarter, or by 0.04 × 10²¹ V/m² where it is small.", "Where the asymmetry is near 1, Vzz's sign and axis say little."]}, "run_times": {"this_property": ["Our DFT code, r²SCAN single point with electric field gradients (4 atoms, 11,172 k-points): 96 s on 16 vCPUs (Intel Xeon).", "Our DFT code, r²SCAN single point with electric field gradients on a coarser k-mesh as a check (4 atoms, 4,680 k-points): 2.9 min on 4 vCPUs (Intel Xeon).", "Our DFT code, r²SCAN single point (4 atoms, 2,340 k-points): 56 s on 4 vCPUs (AMD EPYC).", "Together these used 41 vCPU-minutes."]}}